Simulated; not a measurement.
{"formula": "Hf2ZrS", "space_group": "Cmcm", "property": "electric field gradients and quadrupole couplings", "method": {"name": "r²SCAN", "program": "dft", "known_error": "In our tests on 74 crystals, 83 quadrupole couplings of various elements lay typically 10% from the measured ones, and within 25% four times in five, though small ones can be far off."}, "notes": ["The gradients are for atoms at rest. Vzz is the tensor's principal value of largest size. A coupling is the size of eQVzz/h, for the isotope's tabulated quadrupole moment Q (Stone, IAEA, INDC(NDS)-0833, 2021).", "Spin–orbit coupling is left out, which can move the gradients at and beside Hf. In our tests it moved some heavy elements' by next to nothing, and Bi's in Bi₂Se₃ by over half."], "caution": "Some of these results are doubtful; see the notes after them.", "structure": {"cell": {"a": 3.586, "b": 10.111, "c": 8.385}, "sites": [["Hf", "8f", 0, 0.1381, 0.0457], ["Zr", "4c", 0, 0.4402, 0.25], ["S", "4c", 0, 0.7272, 0.25]], "relaxed_in": "r²SCAN", "starting_structure": "a calculated one from the Alexandria database"}, "values": {"sites": {"Hf": {"Vzz_1e21_V_per_m2": 5.47, "asymmetry": 0.97, "isotope": "177Hf", "quadrupole_coupling_size_MHz": 446, "highest_NQR_line_MHz": 85.8}, "Zr": {"Vzz_1e21_V_per_m2": 11.1, "asymmetry": 0.15, "isotope": "91Zr", "quadrupole_coupling_size_MHz": 47.2, "highest_NQR_line_MHz": 14.1}, "S": {"Vzz_1e21_V_per_m2": 1.73, "asymmetry": 0.84, "Vzz_axis": "along b (towards a neighbouring Zr)", "isotope": "33S", "quadrupole_coupling_size_MHz": 2.91, "highest_NQR_line_MHz": 1.62}}}, "ground_state": {"method": "r²SCAN", "program": "dft", "energy_above_hull_meV_per_atom": 94, "magnetic_order": "none"}, "notes_on_the_results": {"notes": ["By Löwdin's projections, S's p orbital along the axis of Vzz holds 1.47 electrons, and the two across it 1.49 each on average. These counts move charge from anions to cations, so they compare only between sites with like neighbours, and to about 0.03 electron. In our tests an imbalance of under 0.2 electron followed the gradient poorly.", "At Hf and Zr, a coarser mesh of k-points may change the gradient by up to a quarter, or by 0.04 × 10²¹ V/m² where it is small.", "Where the asymmetry is near 1, Vzz's sign and axis say little."]}, "run_times": {"this_property": ["r²SCAN single point with electric field gradients, 2 runs (8 atoms): 27 s (1,280 k-points) and 30 s (2,688 k-points) on 16 vCPUs (Intel Xeon).", "r²SCAN single point (8 atoms, 600 k-points): 58 s on 4 vCPUs (Intel Xeon).", "Together these used 19 vCPU-minutes."]}}